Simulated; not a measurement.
{"formula": "YSc5Al4", "space_group": "P4/mmm", "property": "Bader charges", "method": {"name": "r²SCAN, with Bader's analysis of the density", "program": "our DFT code", "known_error": "In our tests on over 100 crystals, our DFT code's and VASP's mean charges of an element differed by 0.01 e in the median, and by about 0.3 e at most, in perchlorates, where our DFT code's match a calculation with all the electrons."}, "notes": ["Sites are numbered by element in the order of the structure's list, and are given only where an element's atoms differ by 0.05 e or more.", "A Bader charge is not an oxidation state: in a salt it's usually smaller, and in an alloy it also counts how the atoms share the space.", "Our own script averages the atoms' charges, and gives any maximum of the density on a bond between two like atoms of a non-metal or metalloid to those atoms.", "Electrons between the atoms, as in an electride, count as an atom's unless the density has a maximum there."], "caution": "Some of these results are doubtful; see the notes after them.", "structure": {"cell": {"a": 3.383, "c": 18.494}, "sites": [["Y", "1a", 0, 0, 0], ["Sc", "1d", 0.5, 0.5, 0.5], ["Sc", "2h", 0.5, 0.5, 0.1345], ["Sc", "2h", 0.5, 0.5, 0.3187], ["Al", "2g", 0, 0, 0.2267], ["Al", "2g", 0, 0, 0.4094]], "relaxed_in": "r²SCAN", "starting_structure": "a calculated one from the Alexandria database"}, "values": {"mean_charges_e": {"Y": null, "Sc": 1.08, "Al": -1.41}, "charges_of_unlike_sites_e": {"Sc1": 1.28, "Sc2": 0.77, "Sc3": 1.29, "Al1": -1.52, "Al2": -1.29}, "mean_basin_volumes_Å3": {"Y": 25.3, "Sc": 15.0, "Al": 27.1}, "electrons_outside_the_atoms_per_formula_unit": null}, "ground_state": {"method": "r²SCAN", "program": "our DFT code", "energy_above_hull_meV_per_atom": 55, "magnetic_order": "ferromagnetic", "kind_of_order_is_decided_in_this_method": false}, "notes_on_the_results": {"notes": ["The density has maxima away from the nuclei, whose 0.34 electrons per formula unit belong to no atom.", "Some are so faint that a small change of the density could remove them. Y has +0.55 e with them and about +0.38 without, so its charge is not settled.", "The remaining notes are on the crystal's structure and ground state.", "The magnetic order is undecided, since the lowest states are too close to rank with confidence. DFT often gives a metal weak moments that the real one lacks, so this one's may not be real."]}, "run_times": {"this_property": ["Our DFT code, r²SCAN single point with Bader charges (10 atoms, 484 k-points, spin-polarised): 22 s on 16 vCPUs (AMD EPYC)."]}}